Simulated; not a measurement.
{"formula": "Na3Ca2BiO6", "space_group": "Fddd", "property": "lattice thermal conductivity", "of": {"temperature_K": 300}, "method": {"name": "the phonons' Boltzmann equation with three-phonon, four-phonon and isotope scattering, and wave-like tunnelling between branches, on forces from r²SCAN", "program": "The DFT code, phono3py 4.13 and FourPhonon 1.3, with our own scripts for the force constants", "known_error": "In our test of r²SCAN near 300 K on 44 crystals that are bonded in three dimensions, it lay typically 13% above single crystals' measured values and 50% above polycrystals', and one in ten was off by a factor of 2."}, "notes": ["The conductivity is a mean over directions, for the perfect lattice as it is at 0 K, whether or not that survives to this temperature.", "The force constants were fitted to the forces in 58 randomly displaced supercells, with Born charges found by perturbation theory with r²SCAN.", "The strongest bonds set the cubic forces' share, which says little of a loosely held atom.", "The carriers' medians are weighted by the heat that each mode carries, and that of the free path needn't be the product of the other two. These medians follow whichever modes still carry the heat, so more scattering can raise them.", "Branches are counted from the lowest at each wavevector.", "The phonons' mesh has 300 wavevectors, and a listed mode's share of the heat is that of all its equivalent wavevectors together. The modes nearest Γ also stand for the longer waves that the mesh misses, so their shares, and those of the lowest frequencies, depend on the mesh.", "Tunnelling between branches is in the conductivity, and is left out of the shares of the heat and of the medians.", "An element's sites are numbered in the order in which the structure lists them.", "Wavevectors q are in the reciprocal axes of the conventional cell.", "The vibrations are calculated without spin–orbit coupling, which can shift them with such heavy atoms.", "The remaining notes are on the crystal's structure and ground state.", "The gap in r²SCAN is typically 20 to 30% too narrow, by our tests."], "values": {"conductivity_W_per_m_K": 3.9, "conductivity_by_axis_W_per_m_K": {"a": 4.0, "b": 3.9, "c": 3.7}, "isotopically_pure_conductivity_W_per_m_K": 3.9, "conductivity_in_100_nm_grains_W_per_m_K": 2.5, "conductivity_by_axis_within_one_100_nm_grain_W_per_m_K": {"a": 2.7, "b": 2.5, "c": 2.3}, "frequency_below_which_heat_is_carried_in_100_nm_grains_cm-1": {"50%": 70, "90%": 222}, "percent_of_heat_by_the_lowest_three_branches_in_100_nm_grains": 63, "lattice_thermal_diffusivity_mm2_per_s": 1.5, "isochoric_heat_capacity_MJ_per_m3_K": 2.61, "heat_carriers": {"median_free_path_nm": 44, "median_speed_km_per_s": 3.2, "median_lifetime_ps": 13, "percent_of_heat_capacity_that_carries_half_the_heat": 0.41}, "frequency_below_which_heat_is_carried_cm-1": {"50%": 54, "90%": 167}, "percent_of_heat_by_frequency_cm-1": {"0 to 25": 15, "25 to 50": 26, "50 to 75": 30, "75 to 100": 13, "100 to 125": 3, "125 to 150": 2, "150 to 175": 2, "175 to 200": 1, "200 to 225": 2, "225 to 250": 1, "over 250": 5}, "percent_of_heat_by_branch": {"1": 16, "2": 39, "3": 21, "4": 5, "5": 4, "6": 1, "7 to 72": 15}, "modes_that_carry_the_most_heat": [{"branch": 2, "at": "q = (0, 0, 1/3)", "equivalent_wavevectors": 2, "frequency_cm-1": 20, "speed_km_per_s": 3.5, "lifetime_ps": 150, "percent_of_heat": 5.3}, {"branch": 2, "at": "q = (0, 1/5, 0)", "equivalent_wavevectors": 2, "frequency_cm-1": 24, "speed_km_per_s": 3.4, "lifetime_ps": 110, "percent_of_heat": 5.0}, {"branch": 3, "at": "q = (0, 0, 1/3)", "equivalent_wavevectors": 2, "frequency_cm-1": 34, "speed_km_per_s": 6.0, "lifetime_ps": 44, "percent_of_heat": 4.4}, {"branch": 2, "at": "q = (1/5, 0, 1/3)", "equivalent_wavevectors": 4, "frequency_cm-1": 39, "speed_km_per_s": 3.4, "lifetime_ps": 41, "percent_of_heat": 4.3}, {"branch": 1, "at": "q = (0, 1/5, 0)", "equivalent_wavevectors": 2, "frequency_cm-1": 24, "speed_km_per_s": 3.4, "lifetime_ps": 89, "percent_of_heat": 4.0}, {"branch": 2, "at": "q = (1/5, 0, 0)", "equivalent_wavevectors": 2, "frequency_cm-1": 35, "speed_km_per_s": 3.5, "lifetime_ps": 52, "percent_of_heat": 3.8}, {"branch": 3, "at": "q = (1/5, 1/5, 0)", "equivalent_wavevectors": 4, "frequency_cm-1": 67, "speed_km_per_s": 4.9, "lifetime_ps": 13, "percent_of_heat": 2.8}, {"branch": 3, "at": "q = (0, 1/5, 1/3)", "equivalent_wavevectors": 4, "frequency_cm-1": 50, "speed_km_per_s": 5.4, "lifetime_ps": 14, "percent_of_heat": 2.6}], "heat_capacity_weighted_anharmonic_linewidth_percent_of_frequency": 2.1, "cubic_forces_at_classical_thermal_displacements_percent_of_harmonic": 18, "four_phonon_percent_of_heat_carrying_phonons_scattering": 11, "tunnelling_percent_of_conductivity": 10}, "structure": {"origin_choice": 2, "cell": {"a": 6.695, "b": 9.595, "c": 19.934}, "sites": [["Na", "8a", 0.125, 0.125, 0.125], ["Na", "16g", 0.125, 0.125, 0.2881], ["Ca", "16g", 0.125, 0.125, 0.4555], ["Bi", "8b", 0.125, 0.125, 0.625], ["O", "16f", 0.125, 0.4027, 0.125], ["O", "32h", 0.0992, 0.3711, 0.7981]], "relaxed_in": "r²SCAN", "starting_structure": "a measured one from the Crystallography Open Database"}, "ground_state": {"method": "r²SCAN", "program": "dft", "energy_above_hull_meV_per_atom": 0, "magnetic_order": "none"}, "notes_on_the_results": {"notes": ["The conductivity would be 15% higher without four-phonon scattering, and 3% higher in the relaxation-time approximation.", "Our own correction for the longest sound waves, which phono3py's mesh samples poorly, gives 15% of the conductivity.", "The grains' walls are taken to scatter every phonon. The conductivity in grains includes 0.38 W/(m K) of tunnelling, which was calculated again with the walls' scattering added to the modes' widths. The values by axis within one grain include tunnelling.", "Tunnelling isn't calculated again for the mean values without four-phonon scattering and with one isotope of each element, but is held at 0.38 W/(m K).", "By the fitted force constants, the lowest optical mode at Γ is 82 cm⁻¹, moving the atoms mostly along a, with 71% of its kinetic energy on Bi, 15% on O and 11% on Na; and the lowest mode of the waves that double the cell, at the zone-boundary point q = (0, 0, 1), is 50 cm⁻¹, with 54% of its kinetic energy on Bi, 20% on O (13% on O2), 13% on Ca and 13% on Na. A mode can be low because its atoms are heavy, so these shares needn't show which atom is held most loosely.", "A separate calculation of its harmonic spectrum, by frozen waves, found no imaginary mode at its own wavevectors."]}, "run_times": {"this_property": ["Drawing of randomly displaced supercells: 2 s on 4 vCPUs (AMD EPYC).", "r²SCAN single point, 60 runs: from 8 s (96 atoms, 2 k-points) to 28 s (120 atoms, 6 k-points) on 16 vCPUs (AMD EPYC), summing to 17 min.", "r²SCAN single point, 2 runs (72 atoms, 3 k-points): 20 to 23 s each on 4 vCPUs (AMD EPYC).", "r²SCAN DFPT permittivity and Born charges with their ground state (24 atoms, 48 k-points, further k-points of its own for the field's response): 44 s on 4 vCPUs (Intel Xeon 6975P-C).", "phono3py and FourPhonon, phonon Boltzmann transport with three-phonon scattering and randomly sampled four-phonon processes, after a fit of force constants to given forces (24 atoms, 300 three-phonon q-points): 4.6 min on 16 vCPUs (Intel Xeon).", "Together these used 5.8 vCPU-hours."]}}